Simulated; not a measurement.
{"material": "amorphous Hf₅₉Al₄₁ oxide", "family": "amorphous high-κ oxides", "design": {"base": "Hf", "second": "Al", "second_percent": 41, "third": null, "third_percent": 0, "fourth": null, "fourth_percent": 0, "nitrogen": 0}, "nominal_atomic_percent": {"Al": 14.67, "Hf": 21.11, "O": 64.22}, "method": "One cell of this glass, which learned potentials quenched from the melt and DFT then relaxed. One cell's values scatter about the glass's. Springs kept the hot anions from pairing. So fast a quench leaves more disorder than a real glass has, and the composition may really crystallise or unmix. VASP then calculated the cells in r²SCAN+rVV10 at one k-point, without spin. A cell counts as relaxed if no force is over 0.15 eV/Å. A learned potential proposes how the ions follow a strain or a field, and directions in which it slides are pinned. That can leave one cell's modulus a fifth too high. The moduli are Voigt's averages, an upper bound. Neighbours are counted within 1.32 times the cation's usual distance to its three nearest anions, and their means are over the cations. The mean bond length averages each kind of bond's median. The formation energy is from the elements' crystals and molecules, whose runs had their own cutoff and k-meshes, with no correction. The electrons' responses are plain r²SCAN's. The spectrum is of independent electrons on a finer mesh, with the empty bands raised by HSE06's shift. Tauc's line is fitted where α is 30,000 to 200,000 per cm, and no gap is given where it ends well below the cells' lowest transitions. The index is at 633 nm, from ε∞ in a finite field, with that spectrum's dispersion.", "check_against_measurements": {"summary": "Against measurements on dense films and bulk glasses of oxides and oxynitrides, this method's mean error, and its root-mean-square error in a change, were: density 1% low and 5% (45 cases); Young's modulus 18% low and 21% (29 cases); index 1% high and 3% (34 cases); dielectric constant κ 3% low and 37% (76 cases); Tauc gap 13% low and 23% (31 cases, and 1 with no value). Over amorphous materials of all sorts, they were 1% high and 2% for 50 bond lengths, and 1% high and 13% for 53 coordination numbers. No formation energy or thermal conductivity was compared.", "properties": {"density": {"bar": "met", "least_change_taken_as_resolved": "12%"}, "Young's modulus": {"bar": "missed, with an error in a change of 21% (23% among films), against a bar of 11% and 64% for predicting no change", "least_change_taken_as_resolved": "26%"}, "refractive index": {"bar": "missed, with an error in a change of 4.1% among films, against a bar of 3.5% and 19% for predicting no change", "least_change_taken_as_resolved": "7%"}, "dielectric constant κ": {"bar": "missed, with an error in a change of 37% (45% among films), against a bar of 15% and 90% for predicting no change", "least_change_taken_as_resolved": "57%"}, "Tauc gap": {"bar": "missed, with an error in a change of 23%, against a bar of 9% and 39% for predicting no change", "least_change_taken_as_resolved": "26%"}, "mean bond length": {"bar": "missed, with an error in a change of 2.7% among films, against a bar of 2% and 22% for predicting no change", "least_change_taken_as_resolved": "4%"}, "mean coordination number": {"bar": "missed, with an error in a change of 13% (15% among films), against a bar of 10% and 69% for predicting no change", "least_change_taken_as_resolved": "17%"}}}, "atoms_in_the_cell": {"Al": 16, "Hf": 21, "O": 66}, "density_g_per_cm3": 7.237, "youngs_modulus_gpa": 141.789, "mean_coordination": 5.649, "mean_bond_length_angstrom": 2.002, "formation_energy_ev_per_atom": -3.522, "static_dielectric_constant": 14.38, "refractive_index": 1.942, "tauc_gap_ev": 5.756, "bulk_modulus_gpa": 117.003, "shear_modulus_gpa": 54.617, "electronic_dielectric_constant": 3.679, "hse06_gap_between_levels_at_gamma_ev": 5.433, "failures": [], "structure_from_the_learned_potential": {"cubic_cell_side_angstrom": 10.655, "positions_angstrom": {"Al": [[5.259, 2.914, 3.852], [1.001, 9.649, 9.918], [10.122, 2.342, 10.506], [6.933, 1.881, 6.374], [3.071, 4.936, 7.315], [0.11, 2.04, 3.101], [6.539, 9.532, 7.168], [3.605, 1.911, 6.3], [7.825, 2.45, 3.232], [1.717, 2.403, 8.518], [6.133, 4.884, 5.948], [10.053, 2.01, 5.91], [4.995, 1.325, 8.67], [8.951, 4.864, 4.773], [0.784, 9.284, 2.469], [9.734, 0.667, 8.086]], "Hf": [[7.798, 3.716, 8.741], [8.467, 10.227, 4.45], [5.437, 3.194, 0.392], [8.711, 7.28, 6.802], [5.375, 6.373, 8.83], [1.535, 7.317, 4.78], [5.562, 8.312, 4.479], [5.869, 0.075, 2.292], [4.092, 5.882, 3.044], [2.718, 5.037, 10.419], [7.084, 5.578, 1.783], [8.975, 10.595, 1.108], [1.15, 10.029, 6.385], [6.461, 9.151, 10.167], [1.313, 7.234, 7.981], [8.667, 6.906, 10.063], [1.196, 4.119, 4.986], [2.746, 1.343, 0.715], [2.91, 0.306, 3.795], [0.167, 5.676, 2.262], [3.356, 8.505, 0.481]], "O": [[0.939, 2.082, 4.807], [7.641, 8.437, 8.174], [1.375, 9.448, 4.39], [7.003, 3.669, 6.837], [3.889, 2.056, 4.458], [5.273, 4.7, 1.876], [2.774, 3.527, 6.239], [3.265, 3.385, 0.766], [2.114, 4.096, 8.674], [7.483, 5.793, 8.522], [1.473, 1.09, 2.429], [9.583, 3.637, 9.516], [4.026, 0.952, 2.196], [5.116, 4.568, 4.498], [9.95, 3.835, 5.842], [1.751, 5.824, 6.371], [9.253, 1.847, 4.225], [6.704, 6.913, 0.061], [0.352, 3.792, 3.026], [4.564, 1.423, 10.432], [0.783, 7.516, 2.795], [8.116, 4.316, 3.248], [2.179, 5.44, 3.701], [6.309, 2.523, 9.244], [5.257, 1.716, 6.902], [4.81, 4.835, 9.876], [3.237, 1.645, 8.154], [5.898, 10.385, 8.594], [9.075, 6.205, 1.284], [2.312, 8.433, 6.76], [7.796, 0.722, 2.75], [2.561, 9.356, 2.124], [3.644, 7.443, 4.308], [1.632, 7.99, 9.862], [7.286, 4.21, 0.282], [7.715, 5.814, 5.648], [3.082, 6.27, 8.622], [0.194, 9.753, 0.784], [9.813, 9.878, 2.959], [8.556, 1.864, 7.343], [0.946, 5.272, 0.539], [9.988, 6.827, 8.523], [4.739, 8.121, 9.519], [0.466, 1.722, 7.474], [8.49, 8.788, 0.011], [6.948, 9.277, 3.34], [10.378, 5.875, 4.437], [9.376, 0.843, 9.833], [1.166, 2.022, 10.172], [3.39, 6.556, 1.182], [9.884, 0.104, 6.065], [0.268, 9.882, 8.34], [5.619, 8.249, 6.435], [8.207, 8.473, 5.385], [6.991, 0.143, 0.522], [4.855, 5.424, 7.055], [5.978, 6.778, 3.131], [0.004, 7.86, 6.283], [4.681, 10.015, 3.986], [9.716, 1.933, 1.531], [6.1, 2.401, 2.292], [2.606, 10.292, 10.248], [7.121, 0.088, 6.017], [6.737, 2.374, 4.662], [2.747, 0.4, 5.894], [5.164, 9.187, 1.12]]}}, "structure_relaxed_by_dft": {"cubic_cell_side_angstrom": 10.631, "positions_angstrom": {"Al": [[5.245, 2.904, 3.822], [0.994, 9.61, 9.894], [10.092, 2.365, 10.495], [6.911, 1.875, 6.355], [3.062, 4.923, 7.295], [0.103, 2.026, 3.103], [6.54, 9.496, 7.159], [3.6, 1.907, 6.308], [7.816, 2.448, 3.209], [1.704, 2.41, 8.509], [6.113, 4.866, 5.915], [10.024, 1.997, 5.905], [4.984, 1.305, 8.664], [8.928, 4.851, 4.756], [0.801, 9.282, 2.475], [9.7, 0.655, 8.078]], "Hf": [[7.77, 3.72, 8.716], [8.44, 10.207, 4.434], [5.425, 3.187, 0.372], [8.677, 7.25, 6.79], [5.347, 6.387, 8.763], [1.552, 7.31, 4.777], [5.584, 8.287, 4.491], [5.843, 0.081, 2.281], [4.081, 5.876, 3.033], [2.728, 5.035, 10.391], [7.058, 5.584, 1.761], [8.957, 10.565, 1.11], [1.143, 10.021, 6.373], [6.46, 9.131, 10.149], [1.294, 7.204, 7.955], [8.651, 6.888, 10.036], [1.196, 4.106, 4.973], [2.739, 1.327, 0.715], [2.909, 0.316, 3.806], [0.163, 5.67, 2.269], [3.353, 8.488, 0.471]], "O": [[0.941, 2.053, 4.802], [7.657, 8.443, 8.177], [1.376, 9.443, 4.379], [6.984, 3.662, 6.815], [3.88, 2.062, 4.469], [5.256, 4.691, 1.858], [2.753, 3.507, 6.241], [3.267, 3.366, 0.734], [2.087, 4.108, 8.652], [7.464, 5.804, 8.47], [1.452, 1.065, 2.425], [9.567, 3.646, 9.476], [4.014, 0.996, 2.222], [5.104, 4.558, 4.466], [9.922, 3.818, 5.825], [1.741, 5.804, 6.353], [9.227, 1.825, 4.223], [6.686, 6.905, 0.044], [0.361, 3.778, 3.03], [4.576, 1.379, 10.436], [0.796, 7.51, 2.794], [8.109, 4.304, 3.227], [2.179, 5.426, 3.686], [6.287, 2.511, 9.212], [5.247, 1.706, 6.899], [4.811, 4.834, 9.828], [3.232, 1.661, 8.17], [5.891, 10.353, 8.574], [9.051, 6.202, 1.289], [2.285, 8.407, 6.728], [7.773, 0.715, 2.747], [2.577, 9.359, 2.115], [3.656, 7.424, 4.315], [1.623, 7.953, 9.84], [7.273, 4.219, 0.247], [7.683, 5.797, 5.615], [3.089, 6.268, 8.586], [0.203, 9.729, 0.788], [9.803, 9.867, 2.963], [8.531, 1.847, 7.32], [0.954, 5.247, 0.555], [9.96, 6.788, 8.496], [4.72, 8.118, 9.498], [0.47, 1.695, 7.463], [8.492, 8.767, 0.031], [6.938, 9.25, 3.313], [10.358, 5.858, 4.429], [9.354, 0.859, 9.821], [1.156, 2.027, 10.166], [3.386, 6.546, 1.171], [9.846, 0.091, 6.054], [0.251, 9.848, 8.328], [5.615, 8.176, 6.474], [8.124, 8.45, 5.387], [6.988, 0.146, 0.52], [4.83, 5.38, 7.019], [5.971, 6.774, 3.118], [10.615, 7.84, 6.262], [4.673, 9.976, 3.98], [9.67, 1.953, 1.544], [6.106, 2.405, 2.267], [2.596, 10.264, 10.202], [7.082, 0.08, 5.993], [6.719, 2.363, 4.639], [2.763, 0.39, 5.911], [5.151, 9.174, 1.116]]}}, "run_times": ["melt and quench on the learned potential PET-MAD-S 1.6 (with VASP's single points, to correct its pressure), 4 runs (98 atoms): 2,858 to 3,148 s each on 4 vCPUs (Intel Xeon).", "r²SCAN+rVV10 relaxation in VASP, 6 runs (98 to 103 atoms): 214 to 661 s each on 16 vCPUs (AMD EPYC, Intel Xeon).", "r²SCAN response to a field in VASP, 4 runs (98 to 103 atoms): 679 to 1,653 s each on 16 vCPUs (AMD EPYC).", "r²SCAN+rVV10 force constants in VASP, 4 runs (98 to 103 atoms): 515 to 835 s each on 16 vCPUs (AMD EPYC, Intel Xeon).", "r²SCAN+rVV10 elastic constants in VASP, 6 runs (98 to 103 atoms): 695 to 1,142 s each on 16 vCPUs (AMD EPYC, Intel Xeon).", "HSE06 levels in VASP, 4 runs (98 to 103 atoms): 125 to 181 s each on 16 vCPUs (AMD EPYC, Intel Xeon).", "r²SCAN optical spectrum in VASP, 4 runs (98 to 103 atoms): 430 to 606 s each on 16 vCPUs (AMD EPYC).", "melt and quench on the learned potential PET-MAD-S 1.6, 2 runs (103 atoms): 4,311 to 4,903 s each on 4 vCPUs (Intel Xeon)."]}